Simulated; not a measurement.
{"formula": "ZrSe2S", "space_group": "P2_1/m", "property": "Bader charges", "method": {"name": "r²SCAN+rVV10, with Bader's analysis of the density", "program": "our DFT code", "known_error": "In our tests on over 100 crystals, our DFT code's and VASP's mean charges of an element differed by 0.01 e in the median, and by about 0.3 e at most, in perchlorates, where our DFT code's match a calculation with all the electrons."}, "notes": ["Sites are numbered by element in the order of the structure's list, and are given only where an element's atoms differ by 0.05 e or more.", "A Bader charge is not an oxidation state: in a salt it's usually smaller, and in an alloy it also counts how the atoms share the space.", "Our own script averages the atoms' charges, and gives any maximum of the density on a bond between two like atoms of a non-metal or metalloid to those atoms."], "caution": "The crystal's structure or ground state is in some doubt; see the notes after the results.", "values": {"mean_charges_e": {"Zr": 2.01, "Se": -0.67, "S": -0.66}, "charges_of_unlike_sites_e": {"Se1": -0.32, "Se2": -1.03}, "mean_basin_volumes_Å3": {"Zr": 12.8, "Se": 27.2, "S": 26.6}}, "structure": {"cell": {"a": 5.341, "b": 3.728, "c": 9.595, "beta": 100.37}, "sites": [["Zr", "2e", 0.2014, 0.25, 0.342], ["Se", "2e", 0.0626, 0.25, 0.8388], ["Se", "2e", 0.7344, 0.25, 0.4454], ["S", "2e", 0.6404, 0.25, 0.8118]], "relaxed_in": "r²SCAN+rVV10", "starting_structure": "a calculated one from the Open Quantum Materials Database"}, "ground_state": {"method": "r²SCAN+rVV10", "program": "our DFT code", "energy_above_hull_meV_per_atom": 45, "magnetic_order": "none"}, "notes_on_the_results": {"notes": ["The remaining notes are on the crystal's structure and ground state.", "The crystal lies 45 meV per atom above another structure of this formula, one from OQMD in space group P2_1/m too but with its atoms arranged differently.", "At its size, the gap in r²SCAN+rVV10 is typically 20 to 40% too narrow, by our tests, and can be under half the real one."]}, "run_times": {"this_property": ["Our DFT code, r²SCAN+rVV10 single point with Bader charges (8 atoms, 210 k-points): 25 s on 4 vCPUs (AMD EPYC)."]}}